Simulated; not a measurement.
{"film": "amorphous Ga₂O₃", "defect": "one added H", "method": "Plane-wave PAW DFT in VASP 6.6.1, with the potentials In_d, Ga_d_GW, Zn, O and H, at 450 eV, in a periodic amorphous cell of about 72 metal atoms, made self-consistent at the one k-point (¼, ¼, ¼). Each run begins with a rough one in PBEsol, which in a charged cell gives a BRMIX warning, as it starts from neutral atoms. Every run is a single point at a structure that r²SCAN relaxed in our DFT code, in a cell that a learned potential had quenched. A defect's structure is a minimum from a search about one site. It needn't be the lowest there, nor its charge the stable one. The cell has one defect for about 100 O, and a uniform background cancels any charge. Its O are matched to the perfect film's by the least movement, which also names any vacant site, and a distance from the defect is from the nearest of that site and its H. r²SCAN and LAK are meta-GGAs, and HSE06 is a screened hybrid. A hyperfine coupling, as ESR or ENDOR sees it, is between the cell's one unpaired electron and a nucleus, with the atoms at rest, scalar relativity and no spin–orbit coupling. It has an isotropic (Fermi contact) part and a dipolar one, and its principal values include both. The core's polarisation is included for O, and left out for the metals. The nuclear g-factors are 5.586 for ¹H, −0.758 for ¹⁷O, 1.231 for ¹¹⁵In, 1.344 for ⁶⁹Ga and 0.350 for ⁶⁷Zn, from PySCF's table. An atom's spin is that within its own sphere, so the atoms' spins add up to less than one, and H's small sphere holds only about 37% of a neutral H atom's. The spread is the share of the atoms over which the spin lies, by the participation ratio of their spins' sizes. The pattern's standard deviation is that in field of all the ESR lines together, resolved splittings included, from the couplings of all the cell's In, Ga and H, taken as those isotopes, over all directions, at a g of 2 and in a much greater field. It isn't one line's width, and where one nucleus gives most of it, ESR may see separate lines. In, Ga and Zn count as bonded to O within 2.65, 2.35 and 2.5 Å, and to H within 2.45, 2.2 and 2.25, and H to O within 1.3.", "film's_making": "The film is modelled by 8 cubic, periodic and stoichiometric cells of 180 atoms, with no surface and no hydrogen of their own. A learned potential cooled each from a melt, at 10 K/ps from 1,900 to 700 K, at no pressure. r²SCAN relaxed the cells to zero pressure, though a cube keeps a shear stress of about 1 GPa, and aged them: it put a vacancy (neutral, and +2) or a proton at each O, or a hydride beside each metal atom, relaxed, undid that and relaxed again, and kept any form that was over 0.04 eV lower with no O–O or metal–metal bond. A wider search can still find lower ones. A sputtered or ALD film isn't made so, and its structure may differ.", "known_errors": "Such a form is almost never the stable one, and many sites have none. Of about 2,100, 99% lay over the mean of the two neighbouring charges in HSE06, and a neutral H atom by 1.7 to 3.2 eV. In eight small radicals in r²SCAN, each element's largest principal values were on average within 3% of those of PySCF with all electrons. In another, whose spin lies in a p orbital of O, r²SCAN's isotropic part there was 50% too large, and HSE06's 4%. At a Zn with spin in its d shell, the core's term that is left out can exceed the isotropic coupling. In six defects' cells in r²SCAN, four k-points moved the largest isotropic coupling by at most 3%, though in three the gap closed, so a larger cell, which wasn't tried, might not hold the electron so. LAK's and HSE06's values are at r²SCAN's structure, and would differ at their own. No second code has repeated a film.", "lab_check": "Against the largest principal values at ten nuclei, of interstitial Zn in ZnSe, H in CaF₂, muonium in MgO and the radicals ZnH, GaO and InO, HSE06's median miss was 5%, with eight within 30%, which passes our bars of 15% and three quarters. r²SCAN's was 5%, and LAK's 6%. But the only Ga and In among them, in GaO and InO, were 46 and 68% too small in HSE06, 30 and 44% in r²SCAN, and 10 and 12% in LAK. We found no measured coupling of a vacancy, or in a film.", "series": "Hyperfine couplings: added H atoms in amorphous Ga₂O₃", "cell": {"name": "cell 5, site 165", "atoms_with_no_defect": "Ga72 O108", "side_Å": 12.87, "film's_density_g/cm³": 5.26}, "charge": "0", "hydrogen_is": "H on metal", "electrons": "one fewer than O²⁻, OH⁻, H⁻ and H₂ need, as with a neutral H atom or a hole on O", "energy_over_the_mean_of_the_two_neighbouring_charges'_forms_(at_−1,_the_one_that_was_searched_as_H⁻_on_metal)_in_HSE06_in_dft,_which_is_positive_if_this_form_is_never_the_stable_one_eV": 2.3, "spin's_spread": {"r²SCAN": 0.018, "LAK": 0.017, "HSE06": 0.017}, "atom_with_the_most_spin_in_its_sphere": {"r²SCAN": "O 177", "LAK": "O 177", "HSE06": "O 177"}, "nuclei,_which_are_any_H_and_the_atoms_with_the_most_spin_or_contact_density": [{"nucleus": "¹H of atom 180", "neighbours_(and_how_many_O_each_metal_has)": "Ga at 1.77 Å (4 O); nearest O at 1.86 and 2.54 Å", "spin_in_s,_p_and_d": {"r²SCAN": "0.233 0.001 0.000", "LAK": "0.235 0.001 0.000", "HSE06": "0.232 0.001 0.000"}, "isotropic_coupling_MHz": {"HSE06": 887}, "principal_values_MHz": {"HSE06": [879, 887, 895]}}, {"nucleus": "¹⁷O of atom 177", "neighbours_(and_how_many_O_each_metal_has)": "Ga at 1.87 Å (4 O), Ga at 1.94 Å (4 O), Ga at 2.22 Å (6 O); H at 1.86 Å", "from_the_defect_Å": 1.86, "in_the_perfect_film": "Ga at 1.81 Å (4 O), Ga at 1.83 Å (4 O), Ga at 2.09 Å (6 O)", "moved_from_there_Å": 0.31, "spin_in_s,_p_and_d": {"r²SCAN": "0.012 0.311 0.000", "LAK": "0.013 0.329 0.000", "HSE06": "0.013 0.321 0.000"}, "isotropic_coupling_MHz": {"HSE06": -88}, "principal_values_MHz": {"HSE06": [-24, -25, -214]}}, {"nucleus": "¹⁷O of atom 93", "neighbours_(and_how_many_O_each_metal_has)": "Ga at 1.86 Å (5 O), Ga at 1.90 Å (4 O), Ga at 1.95 Å (4 O)", "from_the_defect_Å": 2.54, "in_the_perfect_film": "Ga at 1.84 Å (4 O), Ga at 1.86 Å (5 O), Ga at 2.04 Å (5 O)", "moved_from_there_Å": 0.26, "spin_in_s,_p_and_d": {"r²SCAN": "0.005 0.041 0.000", "LAK": "0.005 0.042 0.000", "HSE06": "0.005 0.037 0.000"}, "isotropic_coupling_MHz": {"HSE06": -38.2}, "principal_values_MHz": {"HSE06": [-30.6, -30.7, -53.4]}}, {"nucleus": "⁶⁹Ga of atom 42", "neighbours": "O at 1.82, 1.92, 1.94 and 1.95 Å; H at 1.77 Å; nearest metal Ga at 3.10 Å", "from_the_defect_Å": 1.77, "in_the_perfect_film": "O at 1.81, 1.83, 1.84 and 1.92 Å; nearest metal Ga at 3.10 Å", "moved_from_there_Å": 0.09, "spin_in_s,_p_and_d": {"r²SCAN": "-0.005 0.003 0.019", "LAK": "-0.006 0.001 0.019", "HSE06": "-0.005 0.004 0.020"}, "isotropic_coupling_MHz": {"HSE06": -106}, "principal_values_MHz": {"HSE06": [-78, -119, -122]}}, {"nucleus": "⁶⁹Ga of atom 6", "neighbours": "O at 1.84, 1.85, 1.86 and 1.87 Å; nearest metal Ga at 2.93 Å", "from_the_defect_Å": 2.75, "in_the_perfect_film": "O at 1.83, 1.84, 1.86 and 1.87 Å; nearest metal Ga at 2.91 Å", "moved_from_there_Å": 0.13, "spin_in_s,_p_and_d": {"r²SCAN": "-0.003 -0.004 0.002", "LAK": "-0.004 -0.005 0.002", "HSE06": "-0.003 -0.004 0.002"}, "isotropic_coupling_MHz": {"HSE06": -46.8}, "principal_values_MHz": {"HSE06": [-43.2, -47.4, -50.0]}}, {"nucleus": "⁶⁹Ga of atom 39", "neighbours": "O at 1.86, 1.96, 1.97, 2.03, 2.13 and 2.22 Å; nearest metal Ga at 2.93 Å", "from_the_defect_Å": 3.04, "in_the_perfect_film": "O at 1.86, 1.98, 1.99, 2.00, 2.09 and 2.21 Å; nearest metal Ga at 2.91 Å", "moved_from_there_Å": 0.11, "spin_in_s,_p_and_d": {"r²SCAN": "-0.001 -0.001 0.000", "LAK": "-0.001 -0.002 -0.001", "HSE06": "-0.001 -0.001 0.000"}, "isotropic_coupling_MHz": {"HSE06": -14.0}, "principal_values_MHz": {"HSE06": [-13.5, -14.1, -14.5]}}, {"nucleus": "⁶⁹Ga of atom 59", "neighbours": "O at 1.88, 1.89, 1.94, 1.95 and 1.99 Å; nearest metal Ga at 2.90 Å", "from_the_defect_Å": 2.34, "in_the_perfect_film": "O at 1.88, 1.89, 1.93, 1.94 and 2.00 Å; nearest metal Ga at 2.93 Å", "moved_from_there_Å": 0.13, "spin_in_s,_p_and_d": {"r²SCAN": "-0.002 0.000 0.004", "LAK": "-0.002 -0.001 0.004", "HSE06": "-0.002 0.000 0.004"}, "isotropic_coupling_MHz": {"HSE06": -29.7}, "principal_values_MHz": {"HSE06": [-23.8, -32.5, -32.9]}}], "ESR_pattern's_standard_deviation_mT": {"whole": {"r²SCAN": 16.8, "LAK": 17.1, "HSE06": 16.6}, "without_the_nucleus_that_adds_most": {"r²SCAN": 4.6, "LAK": 5.5, "HSE06": 4.9}}, "run_times": ["r²SCAN single point with spin, and hyperfine couplings, in VASP (181 atoms): 1,956 s on 16 vCPUs (Intel Xeon).", "LAK single point with spin, and hyperfine couplings, in VASP (181 atoms): 2,648 s on 16 vCPUs (AMD EPYC).", "HSE06 single point with spin, and hyperfine couplings, in VASP (181 atoms): 2,951 s on 32 vCPUs (Intel Xeon)."]}